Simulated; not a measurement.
{"formula": "Cs2ZnTeS", "space_group": "P2_1/m", "property": "refractive index and optical absorption", "method": {"name": "r²SCAN+rVV10 by independent particles, moved to HSE06's gap, without excitons, local fields, phonons or spin–orbit coupling", "program": "dft", "known_error": "In our tests on 54 crystals with direct gaps over 1.2 eV, it missed the refractive index measured below the gap by 3% on average, while Abbe numbers were about a quarter too high, and absorption near the edge was often only half the measured."}, "notes": ["If p, d or f levels of Te form a band edge, spin–orbit coupling mixes them, which can shrink the spread between polarisations.", "The onsets share the error of HSE06's gap. In our tests on 150 semiconductors to which it gave 1 to 4 eV, HSE06 missed the measured gap by 0.3 eV on average, and was up to about 1 eV too narrow in ionic ones.", "The remaining notes are on the crystal's structure and ground state.", "The gap in r²SCAN+rVV10 is typically 20 to 30% too narrow, by our tests."], "values": {"refractive_index_at_long_wavelengths": 2.06, "electronic_permittivity": 4.26, "refractive_index_at_589_nm": 2.2, "refractive_index_at_589_nm_by_polarisation": {"at 5° from c": 1.98, "nearly perpendicular to the bc plane": 2.19, "along b": 2.41}, "birefringence_at_long_wavelengths": 0.287, "birefringence_at_589_nm": 0.427, "abbe_number": null, "onset_of_direct_absorption_at_1_per_μm_eV": 2.64, "onset_above_band_gap_eV": 0.05, "onset_of_direct_absorption_at_10_per_μm_eV": 3.1, "direct_absorption_at_589_nm_per_μm": 0, "efficiency_of_an_ideal_solar_cell_0.5_μm_thick_by_direct_absorption_percent": 9.4}, "structure": {"cell": {"a": 8.183, "b": 4.447, "c": 11.404, "beta": 108.07}, "sites": [["Cs", "2e", 0.1753, 0.25, 0.3946], ["Cs", "2e", 0.229, 0.25, 0.9606], ["Zn", "2e", 0.5249, 0.25, 0.7426], ["Te", "2e", 0.6593, 0.25, 0.3036], ["S", "2e", 0.8038, 0.25, 0.8221]], "relaxed_in": "r²SCAN+rVV10", "starting_structure": "a calculated one from the Alexandria database"}, "ground_state": {"method": "r²SCAN+rVV10", "program": "dft", "energy_above_hull_meV_per_atom": 78, "magnetic_order": "none"}, "notes_on_the_results": {"notes": ["Every transition is moved up by 0.56 eV, which makes the least direct gap 2.60 eV, as in HSE06. That is also its band gap, to within 0.02 eV.", "The transition across r²SCAN+rVV10's least direct gap, at Γ, is allowed: its Kane energy 2|p|²/m is 2.06 eV, as a mean over polarisations.", "Some polarisation reaches 1 per μm at 2.60 eV, and at 3.57 eV all of them do, a spread of 0.97 eV. The first polarisation lies along b and the last at 5° from c, 90° apart.", "Up to 10 eV, the mean ε₂, smoothed by 0.1 eV, has peaks of 1.5 at 3.2 eV, 5.5 at 4.4 eV, 4.5 at 5.5 eV and 5.5 at 7.3 eV.", "The mean index rises by 0.1601 from 656 to 486 nm, for an Abbe number of 7.5, which doesn't count, since the crystal absorbs at or near those wavelengths.", "Sunlight (AM1.5G) offers 5.2 mA/cm² above the band gap of 2.59 eV, of which a film 500 nm thick on a mirror, with no reflection at its front, absorbs 4.5. With only the radiative loss of a perfect absorber with that gap, a film's efficiency would be 9.4%."]}, "run_times": {"this_property": ["HSE06 single point with band energies (10 atoms, 30 k-points, bands at 3 k-points): 33 s on 16 vCPUs (Intel Xeon).", "r²SCAN+rVV10 single point with independent-particle optics (10 atoms, 48 k-points, 24-point k-mesh for the optics, 119 bands, k·p interpolation between the k-points): 96 s on 4 vCPUs (Intel Xeon).", "r²SCAN+rVV10 single point with independent-particle optics (10 atoms, 48 k-points, 1 k-point for the optics, 22 empty bands): 74 s on 4 vCPUs (Intel Xeon).", "Together these used 20 vCPU-minutes."]}}